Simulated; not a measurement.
{"formula": "InIrO4", "space_group": "I4_1md", "property": "altermagnetism and spin splitting", "method": {"name": "r²SCAN", "program": "The DFT code and BoltzTraP2 26.3.1", "known_error": "Its classing of a given order agreed with a second analysis for all 137 antiferromagnets in our tests, and r²SCAN overstated the largest splitting by 40% in the one metal that we set against photoemission (Yang et al., arXiv:2405.12575)."}, "notes": ["These values belong to the calculated collinear order, which may well not be the real one, and another order would have others.", "The remaining notes are on the crystal's structure and ground state.", "Without a U, r²SCAN can turn an insulating oxide or halide with moments into a metal.", "The magnetic orders were compared without spin–orbit coupling, which is strong on Ir, and can change which is lowest.", "r²SCAN can give a metal moments that are too large, or that the real one lacks, and can choose the wrong order."], "caution": "The crystal's structure or ground state is in some doubt; see the notes after the results.", "structure": {"cell": {"a": 6.583, "c": 6.524}, "sites": [["In", "4a", 0, 0, 0], ["Ir", "4a", 0, 0, 0.4911], ["O", "8b", 0, 0.1869, 0.2666], ["O", "8b", 0, 0.1999, 0.7312]], "relaxed_in": "r²SCAN", "starting_structure": "a calculated one from the Alexandria database"}, "values": {"is_altermagnet": true, "largest_spin_moment_within_a_sphere_μB": 0.6, "wave_type": "d", "mean_splitting_in_the_top_1_eV_of_filled_states_eV": 0.073, "mean_splitting_in_the_bottom_1_eV_of_empty_states_eV": 0.06, "largest_splitting_in_those_filled_states_eV": 0.444, "largest_spin_polarisation_of_a_current_percent": 35, "is_clearly_below_other_sorts_of_order": null, "best_other_order_less_best_altermagnet_meV_per_magnetic_atom": 28}, "ground_state": {"method": "r²SCAN", "program": "dft", "energy_above_hull_meV_per_atom": 65, "magnetic_order": "antiferromagnetic"}, "notes_on_the_results": {"notes": ["In the calculated order, spins are opposed in all of the Ir–Ir pairs at 3.67 Å. The real crystal's pattern can be another.", "It is an altermagnet, of d-wave type. No translation or inversion takes one spin's atoms to the other's, but a fourfold screw rotation does. So the two spins' bands are split, with a sign that changes across two surfaces through Γ. Of the orders that were searched, the best that isn't an altermagnet lies 28 meV per Ir higher. That compares the best order of each sort on the structure and k-points of the search's rougher runs, and so leaves out what each gains by relaxing. An order that alternates from cell to cell is no altermagnet. For each of the 3 distinct ways to double the cell, the one that is most like this order was also run, with no atom moved from this order's own relaxed structure. The lowest of those, which alternates across the (101) planes, lies 28 meV per Ir higher. The energy that is given for the best other order counts the lowest of the doubled cells too.", "The splittings leave out spin–orbit coupling, and are between each band and the same band of the other spin at its k-point. A mean splitting is over a mesh of 1,009 k-points that is skewed to keep off the planes where symmetry allows no splitting. The largest splitting found in the top 1 eV of the filled states is 0.44 eV, between −0.87 and −0.43 eV from the Fermi level, at a point near k = (0.35, 0.01, 0.3). Bands are paired in order of energy, which understates a splitting where they cross. By BoltzTraP2, at 300 K and with one relaxation time for both spins, a current is polarised by up to 35%, one way along [0 1 0] and the other way along [1 0 0]. Here k is in the reciprocal axes of the conventional cell. Spin–orbit coupling can quench or turn the moments of Ir, so the real order is unsure.", "The remaining notes are on the crystal's structure and ground state.", "Another structure of this formula, one from OQMD in space group P2_1/c, lies 40 meV per atom below the crystal.", "Spin–orbit coupling takes the ground state's density of states at the Fermi level from 0.06 to 0.08 per eV per atom.", "By the formula's charges, its Ir has four 5d electrons, and in an octahedron spin–orbit coupling usually leaves such an ion with no moment (J = 0). So the real crystal may well have no moments on Ir, and no order of them. In our tests K₂OsBr₆ and Ba₂YIrO₆ kept their moments even with the coupling, though both are really non-magnetic (Warzanowski et al., doi:10.1103/PhysRevB.108.125120, 2023; and Hammerath et al., arXiv:1707.06027, 2017)."]}, "run_times": {"this_property": ["r²SCAN single point with band energies (12 atoms, 9×9×9 k-mesh, bands at 504 k-points, spin-polarised): 43 s on 16 vCPUs (AMD EPYC).", "BoltzTraP2, band interpolation and Boltzmann transport for one spin (12 atoms, 4 bands, 773 irreducible k-points): 7 s on 16 vCPUs (AMD EPYC).", "r²SCAN single point (12 atoms, 256 k-points, spin-polarised): 28 s on 4 vCPUs (AMD EPYC).", "r²SCAN single point, 3 runs (24 atoms, 128 k-points, spin-polarised): 24 to 30 s each on 16 vCPUs (AMD EPYC), summing to 84 s.", "Together these used 38 vCPU-minutes."]}}